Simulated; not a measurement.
{"formula": "Sr2InGaTe5", "space_group": "Cmc2_1", "property": "spin–orbit splittings at the band edges", "method": {"name": "r²SCAN with spin–orbit coupling", "program": "dft", "known_error": "In our tests on 11 semiconductors with no atom heavier than tellurium, r²SCAN's split-off energies were typically 5% under the measured ones (in Carrier and Wei, arXiv:cond-mat/0403409), while its gaps are usually too narrow, and its spin splittings have had only one test against measurement (Sakano et al., arXiv:1205.3005)."}, "notes": ["The bands, and so the gap, were made self-consistent with spin–orbit coupling, with no atom moved.", "Coordinates of k are in the reciprocal axes of the conventional cell.", "The remaining notes are on the crystal's structure and ground state.", "Without spin–orbit coupling, a narrow gap in r²SCAN+rVV10 of a compound of Sb, Te, Hg or Tl can be too wide as well as too narrow.", "With spin–orbit coupling a gap in r²SCAN+rVV10 is usually too narrow, so it needn't be nearer the real one than the gap without."], "values": {"r²SCAN_gap_without_the_coupling_eV": 0.8, "r²SCAN_gap_with_the_coupling_eV": 0.59, "valence_top_at": "Γ", "conduction_bottom_at": "near k = (0.01, 0.99, 0)", "valence_spin_splitting_meV": 0, "valence_spin_splitting_coefficient_α_eV_Å": "under 0.05", "conduction_spin_splitting_meV": 22, "conduction_spin_splitting_coefficient_α_eV_Å": 0.72}, "structure": {"cell": {"a": 4.295, "b": 20.667, "c": 13.252}, "sites": [["Sr", "4a", 0, 0.1128, 0], ["Sr", "4a", 0, 0.1174, 0.3803], ["In", "4a", 0, 0.2274, 0.6544], ["Ga", "4a", 0, 0.4349, 0.2303], ["Te", "4a", 0, 0.0425, 0.619], ["Te", "4a", 0, 0.2804, 1.0028], ["Te", "4a", 0, 0.3143, 0.3009], ["Te", "4a", 0, 0.3613, 0.6874], ["Te", "4a", 0, 0.4949, 0.4015]], "relaxed_in": "r²SCAN+rVV10", "starting_structure": "a calculated one from the Alexandria database"}, "ground_state": {"method": "r²SCAN+rVV10", "program": "dft", "energy_above_hull_meV_per_atom": 38, "magnetic_order": "none"}, "notes_on_the_results": {"notes": ["Without the coupling, neither edge is a threefold level that lies clear of the other bands, so no split-off energy is given.", "Spins at the valence edge: the band's two branches lie within 1 meV of each other. Near Γ they have no splitting that is linear in k, or one with a coefficient under 0.05 eV Å. The fit gives about 0.030, which is too small to be resolved here.", "Spins at the conduction edge: the band's two branches lie 22 meV apart. The edge lies 0.016 Å⁻¹ from the zone-boundary point k = (0, 1, 0), where time reversal makes them meet, and 5.1 meV lower than the band there. Near that point they part by 2αk, with a linear coefficient α of 0.72 eV Å along [1 0 0], 0.17 along [0 1 0], and next to nothing at right angles to both. The spins keep mostly to one axis, along [0 1 0]. Their component along it makes up 95% of their squared length, with each direction of k weighted by its splitting squared. Rashba's pattern makes up 72% of the spins' squared length, with the same weights."]}, "run_times": {"this_property": ["r²SCAN single point, 2 runs (18 atoms): 22 s (20 k-points) and 89 s (81 k-points) on 4 vCPUs.", "r²SCAN single point with band energies, 2 runs (18 atoms, 81 k-points): 18 s (bands at 8 k-points) and 54 s (bands at 70 k-points) on 16 vCPUs (AMD EPYC).", "r²SCAN+SOC single point with band energies (18 atoms, 40 k-points, with a search for the band edges over many further k-points): 2.8 min on 16 vCPUs (AMD EPYC).", "Together these used 72 vCPU-minutes."]}}